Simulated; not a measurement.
{"formula": "NiCu3", "space_group": "R-3m", "property": "optical response and colour of a metal", "method": {"name": "r²SCAN", "program": "dft", "known_error": "In our tests on 21 metals, its reflectance near 633 nm missed the measured one by 4 percentage points in the median, but by 19 to 28 in copper, TiN and AuAl₂, and in an earlier test by 38 in VN."}, "notes": ["The spectrum is that of independent particles, without local fields or spin–orbit coupling. The free electrons' damping isn't calculated, but taken as 0.1 eV. The transitions between bands are smeared by 0.1 eV, and their lifetimes, which would smooth peaks and dips, are left out.", "A reflectance is a flat surface's at normal incidence, and the colour is that of its mirror reflection in daylight. They and ε are means over polarisations. The film is free-standing and has that mean ε, and the sunlight is AM1.5G. The sphere is far smaller than the wavelength, and a value for a range is a mean over photon energy.", "r²SCAN puts the filled d bands of Cu too high, so any transitions from them begin too low, in a true metal by some tenths of an eV.", "The lowest plasmon is taken as the first energy at which ε₁ rises through zero with an ε₂ under 2, or under 5 if that zero is sharp."], "structure": {"cell": {"a": 7.968, "c": 2.438}, "sites": [["Ni", "3a", 0, 0, 0], ["Cu", "9e", 0.5, 0, 0]], "relaxed_in": "r²SCAN", "starting_structure": "a calculated one from the Alexandria database"}, "values": {"unscreened_plasma_energy_of_free_electrons_eV": 6.48, "polarisation_of_plasmon_and_onset": "none, as they are those of the mean ε", "lowest_plasmon_eV": null, "interband_onset_eV": null, "reflectance_percent": {"450 nm": 59, "550 nm": 66, "633 nm": 69, "650 nm": 69}, "permittivity_at_633_nm": {"ε1": -13, "ε2": 17}, "interband_ε2": {"0.5 eV": 44, "0.75 eV": 39, "1 eV": 31, "1.25 eV": 26, "1.5 eV": 23, "2 eV": 16, "3 eV": 8.4, "5 eV": 5.9}, "plasmonic_quality_−ε1/ε2_at_633_nm": 0.76, "colour_CIELAB": {"L*": 85, "a*": 0, "b*": 6, "C*": 6}, "sunlight_absorbed_by_an_opaque_piece_percent": 29, "daylight_through_a_10_nm_film_percent": 28, "width_of_hyperbolic_range_eV": 0.0, "absorption_of_a_small_sphere_in_water_um2_per_um3": {"400 to 700 nm": 21, "700 to 1350 nm": 4.0}, "mean_interband_ε2_from_800_to_2500_nm": 32}, "ground_state": {"method": "r²SCAN", "program": "dft", "energy_above_hull_meV_per_atom": 68, "magnetic_order": "none"}, "notes_on_the_results": {"notes": ["The free electrons' plasma energy is 6.48 eV (6.4 across c and 6.6 along c). The mean ε₁ first rises through zero at 4.68 eV, but with an ε₂ of 3.8 that is too damped to count as a plasmon. With such a loss a zero counts only if its width is under a fifth of its energy, and this one's width is 1.24 eV. The mean ε has no plasmon up to 24 eV.", "Up to 8 eV, the mean ε₂ of the transitions between bands has a local peak of 8.8 at 5.2 eV. It is already over 1 at 0.3 eV, the lowest energy that is looked at, so no onset is given.", "Between 0.5 and 5 eV, a small sphere of it in water absorbs with its most prominent peak at 4.30 eV, where its cross-section for each volume is 89 μm² per μm³ and ε is −1.8 + 4.4i. The sphere's plasmon needs ε₁ near −3.5 and a small ε₂.", "From 7.85 eV to 7.93 eV, ε₁ is negative for one polarisation and positive for another. But to count as hyperbolic it has to be larger in size than ε₂ in both, and no such range is 0.05 eV wide. Within that stretch it comes nearest at 7.89 eV, where ε is −0.05 + 2.7i across c and 0.06 + 2.6i along c.", "The remaining notes are on the crystal's structure and ground state.", "Another structure of this formula, one built by analogy with a form of PdCu₃, in space group P4/mmm, lies 42 meV per atom below the crystal."]}, "run_times": {"this_property": ["r²SCAN single point with independent-particle optics (4 atoms, 1,458 k-points, 61 bands, k·p interpolation between the k-points): 65 s on 4 vCPUs (AMD EPYC)."]}}